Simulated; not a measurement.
{"formula": "HgTlAt", "space_group": "P4/nmm", "property": "band gap", "method": {"name": "HSE06, without phonons or spin–orbit coupling, but for the values that name the coupling", "program": "dft", "known_error": "In our tests on 27 semiconductors to which it gave under 1 eV, HSE06 missed the measured gap by 0.2 eV on average."}, "notes": ["The change that spin–orbit coupling makes to the gap is from HSE06 made self-consistent with it.", "In our tests on five halides of Tl or Pb, HSE06's gap with the coupling was 0.4 to 1.0 eV narrower than the measured one.", "The remaining notes are on the crystal's structure and ground state.", "Nearly all the compounds of At from which the hull is built are copies of like elements' compounds, so a missing competing phase is likelier than usual.", "Spin–orbit coupling, left out unless a result names it, is strong in At. In our r²SCAN tests it raised four astatides' formation energies by 0.2 eV per At atom, lowered KAtF₄'s by as much, and narrowed the astatides' gaps by up to 0.9 eV."], "values": {"band_gap_eV": 0.67, "gap_type": "indirect", "valence_top_at": "Z", "conduction_bottom_at": "A", "least_direct_gap_eV": 1.84, "least_direct_gap_at": "Γ", "band_gap_with_spin_orbit_eV": 0.54, "least_direct_gap_with_spin_orbit_eV": 1.44}, "structure": {"origin_choice": 2, "cell": {"a": 4.887, "c": 8.983}, "sites": [["Hg", "2a", 0.75, 0.25, 0], ["Tl", "2c", 0.25, 0.25, 0.2762], ["At", "2c", 0.25, 0.25, 0.6557]], "relaxed_in": "r²SCAN+rVV10", "starting_structure": "a guess, made by putting other elements into another crystal's structure, with its cell estimated from like compounds, by learned potentials and a fit to DFT's volumes"}, "ground_state": {"method": "r²SCAN+rVV10", "program": "dft", "energy_above_hull_meV_per_atom": 32, "band_gap_eV": 0.74, "band_gap_with_spin_orbit_eV": 0.58, "magnetic_order": "none"}, "run_times": {"this_property": ["HSE06 single point with band energies, 2 runs (6 atoms): 26 s (18 k-points, bands at 2 k-points) and 42 s (64 k-points, bands at 3 k-points) on 16 vCPUs (Intel Xeon).", "HSE06+SOC single point with band energies (6 atoms, 18 k-points, bands at 2 k-points): 1.9 min on 16 vCPUs (Intel Xeon).", "Together these used 48 vCPU-minutes."]}}